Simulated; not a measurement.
{"formula": "Ta2Rh5Ge", "space_group": "Pbam", "property": "relaxed structure and formation energy", "method": {"name": "r²SCAN", "program": "dft", "known_error": "On alloys and other crystals with few anions or none in our tests, it missed measured formation enthalpies by 0.05 eV per atom and volumes by 1.5% on average. Its competing phases and elements may have used any of our builds. Put on one zero, their energies agreed within 0.13 meV per atom in nine of ten, but about one magnetic run in fifty ended in another state."}, "notes": ["A learned potential took the relaxation's first steps, and DFT finished it. No distortion of lower symmetry was looked for, except any that an order of spins or orbitals brings, so the crystal may be unstable against one.", "The values with spin–orbit coupling rest on a further run, with no atom moved. All the others leave it out.", "The hull is built from a list of measured and predicted phases of these elements, in the same method. Most of those were relaxed by a learned potential and then loosely by DFT, which in a few left the potential's cell as it was.", "In our tests the cohesive energies of 22 transition metals missed by 0.4 eV per atom on average, and a compound carries its elements' errors in proportion.", "The states at the Fermi level are averaged over about 0.1 eV.", "A label such as Rh1 counts that element's sites, in the structure's order.", "The formation energy is relative to bcc Ta, fcc Rh and diamond Ge.", "Our list of phases has no other structure of this formula, so none was compared."], "values": {"formation_energy_eV_per_atom": -0.62, "energy_above_hull_meV_per_atom": 13, "cohesive_energy_eV_per_atom": 6.49, "band_gap_eV": 0.0, "states_at_fermi_level_per_eV_per_atom": 0.66, "unenhanced_sommerfeld_coefficient_mJ_per_K2_per_mol_of_atoms": 1.55, "density_g_per_cm3": 13.48, "volume_Å3_per_atom": 14.62, "magnetic_order": "none", "formation_energy_with_spin_orbit_eV_per_atom": -0.622, "band_gap_with_spin_orbit_eV": 0.0, "states_at_fermi_level_with_spin_orbit_per_eV_per_atom": 0.65, "dimensions_of_bonding": 3, "is_polar": false, "nearest_neighbours_Å": {"Rh–Ge": 2.52, "Ta–Rh": 2.67}, "neighbours": {"Ta": "10 Rh at 2.67 to 2.83 Å and 2 Ge at 3.07 Å [cuboctahedron]", "Rh1": "4 Ta at 2.69 Å, 2 Ge at 2.74 Å and 6 Rh (2 at 2.76 and 4 at 2.86 Å) [cuboctahedron]", "Rh2": "2 Ge at 2.52 Å, 4 Ta at 2.69 to 2.83 Å and 7 Rh at 2.85 to 3.09 Å", "Rh3": "1 Ge at 2.65 Å, 4 Ta (2 at 2.67 and 2 at 2.69 Å) and 7 Rh at 2.74 to 2.88 Å [cuboctahedron]", "Ge": "8 Rh (4 at 2.52, 2 at 2.65 and 2 at 2.74 Å) and 4 Ta at 3.07 Å [distorted cuboctahedron]"}, "shortest_distances_of_other_pairs_Å": {"Ta–Ta": 3.58, "Ge–Ge": 3.99}, "lowest_mixture_of_other_formulas": [{"formula": "TaRh3", "space_group": "Pm-3m", "share_of_atoms": 0.667, "formation_energy_eV_per_atom": -0.649, "structure_is_from": "the Materials Project"}, {"formula": "TaRhGe", "space_group": "F-43m", "share_of_atoms": 0.25, "formation_energy_eV_per_atom": -0.616, "structure_is_by_analogy": true}, {"formula": "RhGe", "space_group": "Pnma", "share_of_atoms": 0.083, "formation_energy_eV_per_atom": -0.558, "structure_is_from": "the Materials Project"}], "energy_above_that_mixture_meV_per_atom": 13}, "structure": {"cell": {"a": 5.475, "b": 10.714, "c": 3.987}, "sites": [["Ta", "4g", 0.1778, 0.1425, 0], ["Rh", "2b", 0, 0, 0.5], ["Rh", "4g", 0.1892, 0.3932, 0], ["Rh", "4h", 0.0661, 0.7446, 0.5], ["Ge", "2d", 0, 0.5, 0.5]], "relaxed_in": "r²SCAN", "before_relaxation": {"source": "a calculated one from the Alexandria database", "space_group": "Pbam", "cell": {"a": 5.528, "b": 10.815, "c": 4.018}, "sites": [["Ta", "4g", 0.1773, 0.1427, 0], ["Rh", "2b", 0, 0, 0.5], ["Rh", "4g", 0.1892, 0.3931, 0], ["Rh", "4h", 0.0657, 0.7453, 0.5], ["Ge", "2d", 0, 0.5, 0.5]]}}, "notes_on_the_results": {"notes": ["The relaxed crystal is itself among the listed phases, one from Alexandria.", "No lower state came from starting with parallel spins."]}, "run_times": {"relaxation_and_ground_state": ["The learned potential PET-MAD, first guess at the structure, which DFT may not use (16 atoms): 10 s on 4 vCPUs (AMD EPYC).", "r²SCAN single point, 5 runs (16 atoms): from 11 s (140 k-points, light settings) to 30 s (378 k-points) on 4 vCPUs, summing to 1.7 min.", "r²SCAN relaxation (16 atoms, 180 k-points, 6 steps): 31 s on 4 vCPUs (AMD EPYC 9R45).", "r²SCAN single point with band energies (16 atoms, 192 k-points, bands at 183 k-points): 41 s on 4 vCPUs (Intel Xeon 6975P-C).", "r²SCAN single point with density of states (16 atoms, 108 k-points, 864-point k-mesh for the density of states): 51 s on 4 vCPUs (Intel Xeon Platinum 8488C).", "r²SCAN+SOC single point with density of states (16 atoms, 108 k-points, 864-point k-mesh for the density of states): 94 s on 16 vCPUs (Intel Xeon).", "Together these used 41 vCPU-minutes."]}}